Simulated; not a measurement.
{"formula": "CuInTeS", "space_group": "Cc", "property": "Bader charges", "method": {"name": "r²SCAN+rVV10, with Bader's analysis of the density", "program": "our DFT code", "known_error": "In our tests on over 100 crystals, our DFT code's and VASP's mean charges of an element differed by 0.01 e in the median, and by about 0.3 e at most, in perchlorates, where our DFT code's match a calculation with all the electrons."}, "notes": ["A Bader charge is not an oxidation state: in a salt it's usually smaller, and in an alloy it also counts how the atoms share the space.", "Our own script averages the atoms' charges, and gives any maximum of the density on a bond between two like atoms of a non-metal or metalloid to those atoms.", "The values leave out spin–orbit coupling.", "The remaining notes are on the crystal's structure and ground state.", "The ground state's two gaps alone don't show whether spin–orbit coupling has inverted the bands.", "r²SCAN+rVV10 puts Cu's and Ag's filled d levels too high, so such a compound's gap is typically 0.6 to 1.1 eV too narrow, and can close."], "values": {"mean_charges_e": {"Cu": 0.38, "In": 1.04, "Te": -0.52, "S": -0.91}, "mean_basin_volumes_Å3": {"Cu": 15.5, "In": 21.4, "Te": 37.0, "S": 26.1}}, "structure": {"cell": {"a": 8.259, "b": 8.261, "c": 7.165, "beta": 125.06}, "sites": [["Cu", "4a", 0, 0.0969, 0], ["In", "4a", 0.0433, 0.3608, 0.5004], ["Te", "4a", 0.379, 0.1437, 0.2488], ["S", "4a", 0.4136, 0.3882, 0.7514]], "relaxed_in": "r²SCAN+rVV10", "starting_structure": "a calculated one from the Open Quantum Materials Database"}, "ground_state": {"method": "r²SCAN+rVV10", "program": "our DFT code", "energy_above_hull_meV_per_atom": 23, "magnetic_order": "none"}, "run_times": {"this_property": ["Our DFT code, r²SCAN+rVV10 single point with Bader charges (8 atoms, 200 k-points): 36 s on 4 vCPUs (AMD EPYC)."]}}